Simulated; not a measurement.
{"fragment": "Al(CH3)3", "formula": "AlC3H9", "face": "Rh(111)", "about": "Part of a network of reactions for the thermal atomic layer deposition of Rh on itself. The slab was cut from the crystal at rev-vdW-DF2's lattice (a = 3.811 Å), and is 6.6 Å thick, with its lowest 50% of atoms held. In rev-vdW-DF2's tests of this slab with Cl, CO and an adatom, a finer k-mesh than the energies' moved an energy of adsorption by up to 0.01 eV (0.6%), a wider cell (where the site was the same) by 0.04 eV (2.1%), and more held layers by 0.06 eV (3.0%), where the percentages are of those energies' mean size. The clean slab has no moment in rev-vdW-DF2, but r²SCAN+rVV10 has a magnetic state that is 3 meV an atom lower, which isn't used.", "method": "Plane-wave PAW DFT. rev-vdW-DF2 made the structures and vibrations, from starts that learned potentials proposed, and r²SCAN+rVV10, optB88-vdW and RPBE are single points on those structures. optB88-vdW is close kin to rev-vdW-DF2, so their agreement shows little, and RPBE has no dispersion, so it binds large fragments too weakly. A star marks what is adsorbed. Each fragment is alone in its cell on a clean face, where a film that grows is crowded and rough. Energies are electronic, with no zero-point energy unless they say so. The slab is Rh64, with its lowest 32 atoms held, in a cell of 1.01 nm² by 25 Å, with a dipole correction. Its k-mesh is 2×2 shifted for structures and 3×3 shifted for energies, which are extrapolated from a Gaussian smearing of 0.2 eV. Each energy had a search for lower electronic states. rev-vdW-DF2's also tested for a magnet, and the other methods have spin only where it found one. Free molecules and solids were relaxed in rev-vdW-DF2 too, in cells and meshes of their own, and each method has one cutoff for them and the slab. Atoms count as bonded within 1.22 times the sum of their covalent radii plus 0.1 Å, and hollows of different stacking aren't told apart. Wavenumbers are with the slab held still, so by the reduced mass the stretch of a bond to one of its atoms is too low, by up to about half where that atom is much the lighter.", "search": "The learned potential PET-MAD relaxed 112 starts, which were made by bringing the free molecule down onto the face, and as that could put its centre on the slab, 48 more that were docked. It then tried 64 changes to the lowest. Another learned potential relaxed 144 more starts. DFT relaxed 4 of the proposed structures.", "known_errors": ["Against 9 binding energies of H, O and small molecules on Ru, Rh and Ir, derived from measurements, the mean absolute error was 0.33 eV (29% of the mean size) in rev-vdW-DF2, 0.49 (43%) in r²SCAN+rVV10, 0.33 (29%) in optB88-vdW and 0.29 (25%) in RPBE. In rev-vdW-DF2, all of them were too strong. RPBE's error is mostly that of NH₃ and two alkanes, which it binds too weakly or not at all. In rev-vdW-DF2, 7 differences between them of over 0.2 eV (0.61 on average) were 25% off, and 100% had the right sign. So rev-vdW-DF2 missed our pass mark (0.2 eV and 25%, with differences under 50% off and 85% right in sign). Trends between faces are barely tested. No measured case had a halogen, a precursor or a large ligand, or was on Mo or a compound.", "In all 26 whole reactions that were checked against tabulated enthalpies (of metal halides, carbonyls and RuO₄), all four methods put the way from the gaseous precursor to the film too far uphill, by a mean 1.6 to 1.9 eV a molecule (47% to 57% of the mean size). Their spread doesn't show this error, and how it's shared among the steps is unknown.", "A random 75 early fragments were searched again, about three times as hard and from another seed. In rev-vdW-DF2 that found a state over 0.1 eV lower (3% of a mean formation energy) in 6 of them, by at most 0.8 eV. The larger ones among them had had about 50 to 65 starts on PET-MAD, where later ones have 112."], "first_starts_that_became_something_else_on_PET-MAD": {"Al(CH3)2* + CH3*": 1}, "adsorption_energy_eV": {"reaction": "Al(CH3)3(g) → Al(CH3)3*", "rev-vdW-DF2": -2.23, "r²SCAN+rVV10": -2.65, "optB88-vdW": -2.16, "RPBE": -0.86, "range": "1.79 eV, 91% of their mean size (0.49 eV without RPBE)", "signs": "agree"}, "formation_energy_eV": {"reaction": "Al(solid) + 3 CH4(g) → Al(CH3)3* + 1.5 H2(g)", "rev-vdW-DF2": -0.22, "r²SCAN+rVV10": -0.47, "optB88-vdW": -0.34, "RPBE": 1.24, "range": "1.71 eV, 301% of their mean size (0.25 eV without RPBE)", "signs": "differ, but only by RPBE's"}, "desorption": {"about": "Whole, by detailed balance with an ideal gas, assuming that every collision sticks with no barrier, on 15 sites a nm². It may react sooner. The adsorbate's atoms vibrate harmonically on a rigid slab, with imaginary modes and those under 50 cm⁻¹ raised to that, which understates the entropy of what is loosely bound.", "°C": [200, 300, 400], "rev-vdW-DF2_zero_point_change_on_adsorbing_eV": 0.03, "free_energy_of_adsorption_at_10_Pa_eV": {"rev-vdW-DF2": [-0.86, -0.58, -0.31], "r²SCAN+rVV10": [-1.28, -1.01, -0.73], "optB88-vdW": [-0.79, -0.52, -0.25], "RPBE": [0.5, 0.78, 1.05]}, "log10_rate_constant_per_s": {"rev-vdW-DF2": [-5.2, -1.2, 1.6], "r²SCAN+rVV10": [-9.7, -4.9, -1.6], "optB88-vdW": [-4.5, -0.6, 2.1], "RPBE": [9.3, 10.8, 11.8], "range": [19.0, 15.7, 13.4], "range_without_RPBE": [5.2, 4.3, 3.7]}}, "in_rev-vdW-DF2": {"bonded": "Al to 3 Rh; C to 1 Rh (×2)", "bonds_to_the_slab_Å": {"Al1–Rh(s)": [2.45, 2.48, 2.49], "C2–Rh(s)": [2.16], "C6–Rh(s)": [2.16]}, "own_bonds_Å": {"Al1–C2": 2.33, "Al1–C6": 2.36, "Al1–C10": 1.96}, "bader_charge_e": 0.8, "bader_charges_e": {"Al1": 2.14, "C2": -0.37, "C6": -0.35, "C10": -0.7}, "work_function_eV": {"clean": 5.43, "with_it": 4.75}, "d_band_centre_of_the_bonded_atoms_when_clean_eV": -1.77, "largest_move_of_a_slab_atom_Å": 0.21, "wavenumbers_cm-1": "46 64 100 104 107 141 160 171 179 193 206 281 404 406 606 621 630 666 669 703 715 1174 1184 1204 1354 1365 1380 1392 1395 1410 2838 2852 2874 2883 2934 2989 2990 3013 3014", "poses_and_their_eV_above_it_on_the_structures_mesh": [["Al to 3 Rh; C to 1 Rh (×2)", 0.0], ["Al to 3 Rh; C to 1 Rh (×2)", 0.02]], "structure_Å": "Al1 0.00 0.00 1.99; C2 0.28 2.30 2.28; H3 -0.70 2.43 2.77; H4 0.96 1.78 2.99; H5 0.74 3.30 2.20; C6 2.18 -0.85 2.27; H7 3.29 -0.89 2.19; H8 1.86 -1.78 2.75; H9 2.03 -0.01 2.98; C10 -0.74 -0.47 3.75; H11 -0.83 -1.57 3.83; H12 -0.13 -0.11 4.59; H13 -1.75 -0.05 3.85; Rh(s) 0.16 1.72 0.20; Rh(s) 1.57 -0.70 0.20; Rh(s) -1.24 -0.70 -0.01"}, "run_times": ["a search for a fragment's poses with the learned potential PET-MAD (77 atoms): 932 s on 16 vCPUs (AMD EPYC).", "relaxations with a learned potential, and not DFT (77 atoms): 23 s on one shared H100.", "rev-vdW-DF2 relaxation of a slab, 5 runs (64 to 77 atoms): 27 to 252 s each on 16 vCPUs (AMD EPYC).", "rev-vdW-DF2 single point on a slab, with a search for lower electronic states, 3 runs (64 to 77 atoms): 18 to 295 s each on 16 vCPUs (AMD EPYC).", "r²SCAN+rVV10 single point on a slab, with a search for lower electronic states, 2 runs (64 to 77 atoms): 101 to 163 s each on 16 vCPUs (AMD EPYC).", "optB88-vdW single point on a slab, with a search for lower electronic states, 2 runs (64 to 77 atoms): 40 to 67 s each on 16 vCPUs (AMD EPYC).", "RPBE single point on a slab, with a search for lower electronic states, 2 runs (64 to 77 atoms): 29 to 40 s each on 16 vCPUs (AMD EPYC).", "rev-vdW-DF2 force constants of an adsorbate by finite differences in the DFT code, 3 runs (77 atoms): 374 to 1,176 s each on 16 vCPUs (AMD EPYC, Intel Xeon)."]}